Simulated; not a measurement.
{"formula": "Rb3Ba2USe6", "space_group": "C2/m", "property": "Bader charges", "method": {"name": "r²SCAN+rVV10, with Bader's analysis of the density", "program": "our DFT code", "known_error": "In our tests on over 100 crystals, our DFT code's and VASP's mean charges of an element differed by 0.01 e in the median, and by about 0.3 e at most, in perchlorates, where our DFT code's match a calculation with all the electrons."}, "notes": ["A Bader charge is not an oxidation state: in a salt it's usually smaller, and in an alloy it also counts how the atoms share the space.", "Our own script averages the atoms' charges, and gives any maximum of the density on a bond between two like atoms of a non-metal or metalloid to those atoms.", "The values leave out spin–orbit coupling.", "The remaining notes are on the crystal's structure and ground state.", "A partly filled 5f shell has several states in r²SCAN, and a calculation can end in one that is up to 0.1 eV per atom above the lowest, with another gap and another ranking of the magnetic orders.", "The ground state's moments on uranium are the spins alone, without the orbital moments that spin–orbit coupling brings. The real moments on uranium, and their order, may be quite different, or they may vanish.", "r²SCAN puts the filled 5f levels of uranium too high and the empty ones too low, so the real gap may be much wider than r²SCAN's.", "With spin–orbit coupling a gap in r²SCAN+rVV10 is usually too narrow, so it needn't be nearer the real one than the gap without.", "r²SCAN+rVV10 can choose the wrong magnetic order, or give one to a crystal that really has none."], "caution": "The crystal's structure or ground state is in some doubt; see the notes after the results.", "structure": {"cell": {"a": 7.919, "b": 13.671, "c": 8.23, "beta": 108.86}, "sites": [["Rb", "2a", 0, 0, 0], ["Rb", "4g", 0, 0.3263, 0], ["Ba", "4h", 0, 0.1658, 0.5], ["U", "2d", 0, 0.5, 0.5], ["Se", "4i", 0.2821, 0, 0.7067], ["Se", "8j", 0.2137, 0.3548, 0.7057]], "relaxed_in": "r²SCAN+rVV10", "starting_structure": "a calculated one from the Alexandria database"}, "values": {"mean_charges_e": {"Rb": 0.79, "Ba": 1.43, "U": 2.05, "Se": -1.22}, "mean_basin_volumes_Å3": {"Rb": 30.2, "Ba": 28.5, "U": 20.1, "Se": 42.2}}, "ground_state": {"method": "r²SCAN+rVV10", "program": "our DFT code", "energy_above_hull_meV_per_atom": 0, "magnetic_order": "antiferromagnetic"}, "notes_on_the_results": {"notes": ["The remaining notes are on the crystal's structure and ground state.", "The spins lie 7.9 Å or more apart and hardly couple, so they would be paramagnetic at all but the lowest temperatures.", "The ground state's band edges weren't searched for again with spin–orbit coupling, so its gap with that may be too wide."]}, "run_times": {"this_property": ["Our DFT code, r²SCAN+rVV10 single point with Bader charges (24 atoms, 48 k-points, spin-polarised): 67 s on 16 vCPUs (AMD EPYC)."]}}